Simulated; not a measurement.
{"formula": "GaAlAs2", "space_group": "P-4m2", "property": "a dopant's or impurity's charge states, levels and formation energy", "of": {"defect": "interstitial C"}, "series": ["Guests between the atoms in GaAlAs2 (P-4m2)", "C between the atoms in different crystals"], "results": {"r²SCAN": {"method": {"name": "r²SCAN supercell at one k-point, searched from several starting structures in PBEsol, corrected for its size, and set against HSE06's band edges, with the energies of the states that are stable or nearly so from a larger supercell of 96 atoms at four k-points", "program": "VASP 6.6.1 for the supercells and the alignment of the band edges, and our DFT code for the host's permittivities, gap in HSE06 and competing phases, with our own scripts for the search, the relaxations and the size correction", "known_error": "As it's run here, against 10 measured levels of interstitials (all in Si or Ge), this method was 0.08 eV off on average, or 7% of the gap (18% at worst), where guessing mid-gap is 27% off. Any that it didn't find in the gap (2) count as at its edge. That passed our mark. The tests of the method as it's run here weren't blind: the calculation, and our rules for which values count, were refined after results on those cases had been seen, though nothing was fitted to them. Formation energies were checked only for 8 interstitial 3d metals in Si, and were 0.43 eV (16%) from measured ones on average, and mostly too low.", "formation_energies": "They are VASP's, all raised by 0.03 eV, which is our DFT code's difference from it on single points at a charge of 0, each with its own elements. That is because VASP's PAW files here are lighter."}, "values": {"host_band_gap_in_HSE06_eV": 1.85, "stable_charges": [1, 0, -1, -2], "transition_levels": [{"charges": "+1/0", "above_valence_band_eV": 0.43, "below_conduction_band_eV": 1.41}, {"charges": "0/-1", "above_valence_band_eV": 1.35, "below_conduction_band_eV": 0.49}, {"charges": "-1/-2", "above_valence_band_eV": 1.43, "below_conduction_band_eV": 0.42}], "formation_energy_with_fermi_level_at_valence_band_top_eV": {"+2": 4.16, "+1": 3.93, "0": 4.37, "-1": 5.72, "-2": 7.15}, "formation_energy_with_fermi_level_in_mid_gap_eV": 4.37, "growth_for_these_energies": {"favours_the_defect": "most", "chemical_potentials_from_elements_at_0_K_eV": {"C": 0.0}, "in_equilibrium_with": ["elemental C"]}, "unpaired_electrons": {"+1": 1, "0": 2, "-1": 1, "-2": 0}, "capture_of_a_carrier": {"check_of_the_relaxation_energy": {"method": "r²SCAN in VASP, on its own structures, corrected for each cell's size", "in_the_first_supercell_at_one_k_point_eV": 0.86, "in_96_atoms_with_four_k_points_eV": 0.86}, "charge_before": -1, "captures": "hole", "zero_phonon_line_eV": 1.35, "relaxation_energy_eV": 0.86, "mean_phonon_energy_meV": null, "huang_rhys_factor": null, "classical_barrier_to_nonradiative_capture_eV": null, "emission_peak_if_radiative_eV": null, "emission_width_at_300_K_eV": null}}, "bader_charges": {"method": "Bader's partition of r²SCAN's density in our DFT code, on VASP's structures and spins, in units of e. They are usually much smaller than formal charges.", "by_the_cell's_charge": {"+1": {"guest": -1.73, "nearest_neighbours": [{"element": "Al", "count": 2, "mean_charge": 2.2, "in_the_perfect_crystal": 2.11}, {"element": "As", "count": 1, "mean_charge": 0.22, "in_the_perfect_crystal": -1.45}]}, "0": {"guest": -1.78, "nearest_neighbours": [{"element": "Al", "count": 2, "mean_charge": 2.21, "in_the_perfect_crystal": 2.11}, {"element": "As", "count": 1, "mean_charge": -0.08, "in_the_perfect_crystal": -1.45}]}, "−1": {"guest": -2.0, "nearest_neighbours": [{"element": "Ga", "count": 1, "mean_charge": 0.94, "in_the_perfect_crystal": 0.79}, {"element": "Al", "count": 2, "mean_charge": 2.19, "in_the_perfect_crystal": 2.11}, {"element": "As", "count": 1, "mean_charge": -0.28, "in_the_perfect_crystal": -1.45}]}, "−2": {"guest": -2.02, "nearest_neighbours": [{"element": "Ga", "count": 1, "mean_charge": 0.93, "in_the_perfect_crystal": 0.79}, {"element": "Al", "count": 2, "mean_charge": 2.21, "in_the_perfect_crystal": 2.11}, {"element": "As", "count": 1, "mean_charge": -0.72, "in_the_perfect_crystal": -1.45}]}}}, "second_code": {"method": "Our DFT code repeated the stable states in r²SCAN as single points on VASP's structures and spins, with its own PAW files and its own energies of the elements. It then searched each for a lower electronic state, with the spin free and the atoms held. The structures, the band edges, any change in a larger supercell and any hydrogen-like estimate are taken from the first calculation, so those aren't checked.", "levels_above_valence_band": {"(+1/0)": {"VASP_eV": 0.43, "dft_eV": 0.44, "difference_as_percent_of_the_gap": 0.2}, "(0/−1)": {"VASP_eV": 1.35, "dft_eV": 1.33, "difference_as_percent_of_the_gap": -0.9}, "(−1/−2)": {"VASP_eV": 1.43, "dft_eV": 1.42, "difference_as_percent_of_the_gap": -0.2}}, "formation_energy_from_the_elements_in_mid_gap": {"VASP_eV": 4.33, "dft_eV": 4.37, "difference_as_percent": 0.8}, "search_by_charge": {"+1": "It found no state more than 0.05 eV lower.", "0": "It found no state more than 0.05 eV lower.", "−1": "It found no state more than 0.05 eV lower.", "−2": "It found no state more than 0.05 eV lower."}}, "g0w0": {"method": "Our DFT code ran G₀W₀ from r²SCAN, without spin–orbit coupling, on the host's own cell, with a k-mesh of 4×4×3, and on the defect's closed shells, with the supercell's 48 sites and one k-point. A closed shell's quasiparticle gives the level with the atoms held, and our own code corrects that for the cell's size, taking its charge as a point. VASP's energy of the relaxation that follows is added where an electron leaves, and subtracted where one arrives. A level that takes several electrons at once is the mean of its steps. These levels weren't converged in the cell's size or checked against measurements, and a d or f level can depend strongly on the functional from which G₀W₀ starts.", "host's_gap_eV": 2.04, "levels": {"(−1/−2)": {"r²SCAN's_level_as_percent_of_HSE06's_gap": 77, "G₀W₀'s_level_above_its_valence_band_eV": 1.56, "as_percent_of_its_gap": 76, "steps": [{"from_charge": -2, "to_charge": -1, "G₀W₀'s_level_with_the_atoms_held_eV": 1.37, "r²SCAN's_relaxation_energy_eV": 0.24, "change_in_a_larger_supercell_eV": -0.05}]}}}}, "HSE06": {"method": {"name": "HSE06 supercell at one k-point, with the atoms relaxed from where r²SCAN left them after a search in PBEsol, and corrected for its size, with r²SCAN's changes of energy in a larger supercell of 96 atoms at four k-points", "program": "Our DFT code, after the semilocal runs in VASP 6.6.1, with our own scripts for the search, the relaxations and the size correction", "known_error": "As it's run here, against 9 measured levels of interstitials (all in Si or Ge), this method was 0.13 eV off on average, or 12% of the gap (28% at worst), where guessing mid-gap is 26% off. Any that it didn't find in the gap (2) count as at its edge. That missed our pass mark, since it lacked over a fifth of the levels. It gave no value for 1 more. The tests of the method as it's run here weren't blind: the calculation, and our rules for which values count, were refined after results on those cases had been seen, though nothing was fitted to them."}, "values": {"host_band_gap_eV": 1.85, "stable_charges": [1, 0, -1, -2], "transition_levels": [{"charges": "+1/0", "above_valence_band_eV": 0.43, "below_conduction_band_eV": 1.41}, {"charges": "0/-1", "above_valence_band_eV": 1.22, "below_conduction_band_eV": 0.62}, {"charges": "-1/-2", "above_valence_band_eV": 1.45, "below_conduction_band_eV": 0.39}], "capture_of_a_carrier": {"check_of_the_relaxation_energy": {"method": "r²SCAN in VASP, on its own structures, corrected for each cell's size", "in_the_first_supercell_at_one_k_point_eV": 0.86, "in_96_atoms_with_four_k_points_eV": 0.86}, "charge_before": -1, "captures": "hole", "zero_phonon_line_eV": 1.22, "relaxation_energy_eV": 0.78, "mean_phonon_energy_meV": null, "huang_rhys_factor": null, "classical_barrier_to_nonradiative_capture_eV": null, "emission_peak_if_radiative_eV": null, "emission_width_at_300_K_eV": null}}}, "DD-RSH-CAM": {"method": {"name": "DD-RSH-CAM supercell at one k-point, with the atoms relaxed from where r²SCAN left them after a search in PBEsol, and corrected for its size, with r²SCAN's changes of energy in a larger supercell of 96 atoms at four k-points", "program": "Our DFT code, after the semilocal runs in VASP 6.6.1, with our own scripts for the search, the relaxations and the size correction", "known_error": "As it's run here, against 9 measured levels of interstitials (all in Si or Ge), this method was 0.23 eV off on average, or 20% of the gap (54% at worst), and mostly too high, where guessing mid-gap is 26% off. Any that it didn't find in the gap (2) count as at its edge. That missed our pass mark, since it lacked over a fifth of the levels. It gave no value for 1 more. The tests of the method as it's run here weren't blind: the calculation, and our rules for which values count, were refined after results on those cases had been seen, though nothing was fitted to them."}, "values": {"host_band_gap_eV": 2.01, "stable_charges": [1, 0, -1, -2], "transition_levels": [{"charges": "+1/0", "above_valence_band_eV": 0.48, "below_conduction_band_eV": 1.53}, {"charges": "0/-1", "above_valence_band_eV": 1.3, "below_conduction_band_eV": 0.72}, {"charges": "-1/-2", "above_valence_band_eV": 1.51, "below_conduction_band_eV": 0.5}], "capture_of_a_carrier": {"check_of_the_relaxation_energy": {"method": "r²SCAN in VASP, on its own structures, corrected for each cell's size", "in_the_first_supercell_at_one_k_point_eV": 0.86, "in_96_atoms_with_four_k_points_eV": 0.86}, "charge_before": -1, "captures": "hole", "zero_phonon_line_eV": 1.3, "relaxation_energy_eV": 0.75, "mean_phonon_energy_meV": null, "huang_rhys_factor": null, "classical_barrier_to_nonradiative_capture_eV": null, "emission_peak_if_radiative_eV": 0.54, "emission_width_at_300_K_eV": null}}}}, "agreement": "The functionals r²SCAN, HSE06 and DD-RSH-CAM agree that this defect can turn positive (a donor level) or negative (an acceptor level), and that it is stable at a charge of +1, 0, −1 and −2. A level counts here however deep it is, and needn't dope the crystal. Of the levels that can be compared, (0/−1) differs most: r²SCAN, HSE06 and DD-RSH-CAM put it 73%, 66% and 65% of the way up their gaps, and differ by 8% of the gap. These results aren't independent: the hybrids start from r²SCAN's structures and spins, or from each other's, and try no other charge, and r²SCAN takes HSE06's band edges.", "formation_energy_from_the_elements_in_mid_gap": {"about": "The guest comes from its element at 0 K, and any atom that it replaces returns to its own, so no compound limits their chemical potentials. The Fermi level is in the middle of HSE06's gap, and each method has its own lowest charge there. The elements have r²SCAN's structures and magnetic orders in each method, but for weak moments and moves worth under 0.05 eV, and any change that r²SCAN found in a larger supercell is added in each. Unless it's noted otherwise, the r²SCAN and rev-vdW-DF2 values are VASP's, shifted by our DFT code's difference from it on single points in r²SCAN. The HSE06 value comes from the same code and supercells as its levels, with no dispersion forces. The rev-vdW-DF2 value comes from single points in VASP on r²SCAN's structures and spins, at each charge within 0.5 eV of the lowest in r²SCAN. HSE06's and rev-vdW-DF2's formation energies haven't been checked against measurements. The charge in mid-gap is 0 in r²SCAN, 0 in HSE06, −1 in rev-vdW-DF2.", "r²SCAN": {"program": "VASP, shifted towards our DFT code", "charge": 0, "energy_eV": 4.37}, "HSE06": {"program": "our DFT code", "charge": 0, "energy_eV": 4.61, "by_charge_with_fermi_level_at_valence_band_top_eV": {"+1": 4.18, "0": 4.61, "−1": 5.84, "−2": 7.29}}, "rev-vdW-DF2": {"program": "VASP, shifted towards our DFT code", "charge": -1, "energy_eV": 4.4}, "agreement": {"on_the_sign": "they agree", "spread_eV": 0.24, "spread_as_percent_of_the_mean_size": 5}}, "explaining_quantities": {"about": "These are for the first supercell, and the charges that came out stable, except those whose energy is only an estimate. Each functional relaxes from the last one's structure, and stops once it's predicted to gain under 8 meV more (16 in r²SCAN, after its first step), so distances may be a few hundredths of an Å off its own minimum, or still the last one's. One k-point can split bonds that should be equal, by as much as 6% for a soft centre in a narrow gap, and so a splitting of that size doesn't show a real distortion. A guest's move off its site may be false too. Orbitals are Kohn–Sham ones at the supercell's one k-point, which misses the band edges, and count from that functional's own valence-band top with no correction for the cell's charge, so they aren't transition levels. The nearest atoms needn't all be bonded.", "host_band_edges_on_r²SCAN's_structure_with_the_mean_potentials_aligned": {"r²SCAN": {"valence_band_top_eV": 0.0, "conduction_band_bottom_eV": 1.45}, "HSE06": {"valence_band_top_eV": -0.2, "conduction_band_bottom_eV": 1.65}}, "host_static_permittivity_in_r²SCAN_principal_values": [11.8, 11.8, 11.8], "r²SCAN": {"moments_and_shares": "within VASP's atomic spheres", "by_charge": {"+1": {"nearest_atoms_Å": {"As": [1.8, 3.44], "Al": [1.97, 1.97]}, "largest_move_of_a_host_atom_Å": 0.81, "the_cell's_moment_μB": 1, "moment_on_the_guest_μB": 0.34, "highest_filled_orbital": {"eV": -0.12, "percent_on_the_guest": 24}, "lowest_empty_orbital": {"eV": 0.42, "percent_on_the_guest": 13}}, "0": {"nearest_atoms_Å": {"As": [1.85, 3.42], "Al": [1.94, 1.94]}, "largest_move_of_a_host_atom_Å": 0.78, "the_cell's_moment_μB": 2, "moment_on_the_guest_μB": 0.42, "highest_filled_orbital": {"eV": 0.33, "percent_on_the_guest": 11}, "lowest_empty_orbital": {"eV": 1.41, "percent_on_the_guest": 23}}, "-1": {"nearest_atoms_Å": {"As": [1.96], "Ga": [1.99], "Al": [2.01, 2.02]}, "largest_move_of_a_host_atom_Å": 1.4, "the_cell's_moment_μB": 1, "moment_on_the_guest_μB": 0.08, "highest_filled_orbital": {"eV": 0.28, "percent_on_the_guest": 12}, "lowest_empty_orbital": {"eV": 1.08, "percent_on_the_guest": 12}}, "-2": {"nearest_atoms_Å": {"Ga": [1.96], "Al": [1.97, 1.98], "As": [2.07]}, "largest_move_of_a_host_atom_Å": 1.41, "the_cell's_moment_μB": 0, "highest_filled_orbital": {"eV": 0.75, "percent_on_the_guest": 14}, "lowest_empty_orbital": {"eV": 2.25, "percent_on_the_guest": 0}}}}, "HSE06": {"moments_and_shares": "Hirshfeld's and Voronoi's, in our DFT code", "by_charge": {"+1": {"nearest_atoms_Å": {"As": [1.79, 3.45], "Al": [1.97, 1.98]}, "largest_move_of_a_host_atom_Å": 0.82, "the_cell's_moment_μB": 1, "moment_on_the_guest_μB": 0.51, "highest_filled_orbital": {"eV": -0.17, "percent_on_the_guest": 22}, "lowest_empty_orbital": {"eV": 0.85, "percent_on_the_guest": 12}}, "0": {"nearest_atoms_Å": {"As": [1.85, 3.43], "Al": [1.94, 1.94]}, "largest_move_of_a_host_atom_Å": 0.78, "the_cell's_moment_μB": 2, "moment_on_the_guest_μB": 0.64, "highest_filled_orbital": {"eV": 0.26, "percent_on_the_guest": 9}, "lowest_empty_orbital": {"eV": 1.8, "percent_on_the_guest": 33}}, "-1": {"nearest_atoms_Å": {"As": [1.95], "Ga": [1.99], "Al": [2.01, 2.03]}, "largest_move_of_a_host_atom_Å": 1.39, "the_cell's_moment_μB": 1, "moment_on_the_guest_μB": 0.12, "highest_filled_orbital": {"eV": 0.25, "percent_on_the_guest": 12}, "lowest_empty_orbital": {"eV": 1.48, "percent_on_the_guest": 10}}, "-2": {"nearest_atoms_Å": {"Ga": [1.95], "Al": [1.97, 1.98], "As": [2.06]}, "largest_move_of_a_host_atom_Å": 1.4, "the_cell's_moment_μB": 0, "highest_filled_orbital": {"eV": 0.71, "percent_on_the_guest": 12}, "lowest_empty_orbital": {"eV": 2.62, "percent_on_the_guest": 1}}}}, "DD-RSH-CAM": {"moments_and_shares": "Hirshfeld's and Voronoi's, in our DFT code", "by_charge": {"+1": {"nearest_atoms_Å": {"As": [1.79, 3.44], "Al": [1.97, 1.97]}, "largest_move_of_a_host_atom_Å": 0.82, "the_cell's_moment_μB": 1, "moment_on_the_guest_μB": 0.53, "highest_filled_orbital": {"eV": -0.17, "percent_on_the_guest": 21}, "lowest_empty_orbital": {"eV": 0.95, "percent_on_the_guest": 11}}, "0": {"nearest_atoms_Å": {"As": [1.85, 3.42], "Al": [1.93, 1.94]}, "largest_move_of_a_host_atom_Å": 0.78, "the_cell's_moment_μB": 2, "moment_on_the_guest_μB": 0.65, "highest_filled_orbital": {"eV": 0.28, "percent_on_the_guest": 8}, "lowest_empty_orbital": {"eV": 1.89, "percent_on_the_guest": 14}}, "-1": {"nearest_atoms_Å": {"As": [1.95], "Ga": [1.99], "Al": [2.0, 2.02]}, "largest_move_of_a_host_atom_Å": 1.39, "the_cell's_moment_μB": 1, "moment_on_the_guest_μB": 0.12, "highest_filled_orbital": {"eV": 0.28, "percent_on_the_guest": 7}, "lowest_empty_orbital": {"eV": 1.57, "percent_on_the_guest": 10}}, "-2": {"nearest_atoms_Å": {"Ga": [1.95], "Al": [1.96, 1.98], "As": [2.05]}, "largest_move_of_a_host_atom_Å": 1.4, "the_cell's_moment_μB": 0, "highest_filled_orbital": {"eV": 0.73, "percent_on_the_guest": 11}, "lowest_empty_orbital": {"eV": 2.69, "percent_on_the_guest": 1}}}}}, "structure": {"host": {"relaxed_in": "r²SCAN", "relaxed_by": "our DFT code", "cell": {"a": 4.014, "c": 5.669}, "sites": [["Ga", "1a", 0, 0, 0], ["Al", "1c", 0.5, 0.5, 0.5], ["As", "2g", 0, 0.5, 0.2507]], "starting_structure": "an ordered model of a disordered alloy, made by putting other elements into a structure from the Materials Project or the Crystallography Open Database and relaxing it with the learned potential PET-OMat"}, "defect_in_r²SCAN": {"supercell_vectors_Å": [[-4.014, -8.028, -5.669], [4.014, -8.028, 5.669], [-8.028, 4.014, 5.669]], "the_16_nearest_atoms_from_the_guest_by_charge_Å": {"+1": [["As", 0.01, -0.01, 1.8], ["Al", -0.04, -1.87, -0.63], ["Al", 0.04, 1.87, -0.64], ["As", 2.06, -2.02, -1.88], ["As", -2.03, 2.03, -1.91], ["As", 2.09, 2.01, -1.9], ["As", -2.08, -2.05, -1.91], ["Ga", -2.31, -0.08, 2.69], ["Ga", 2.32, 0.06, 2.71], ["Ga", -2.04, -0.02, -3.26], ["Ga", 2.05, -0.01, -3.28], ["As", 0.01, -3.81, 0.98], ["As", 0.02, 3.83, 0.95], ["As", -4.01, -0.03, 0.96], ["As", 4.04, 0.02, 1.01], ["Al", 3.97, -2.01, -0.36]], "0": [["As", 0.0, -0.08, 1.85], ["Al", -0.02, -1.85, -0.57], ["Al", -0.01, 1.86, -0.55], ["As", 2.06, -2.03, -1.82], ["As", 2.07, 2.03, -1.82], ["As", -2.06, 2.05, -1.84], ["As", -2.08, -2.07, -1.83], ["Ga", -2.24, 0.01, 2.78], ["Ga", 2.22, 0.04, 2.8], ["Ga", -2.05, -0.02, -3.16], ["Ga", 2.04, 0.0, -3.19], ["As", 0.0, -3.8, 1.05], ["As", 0.02, 3.81, 1.04], ["As", -3.98, -0.01, 1.05], ["As", 3.99, 0.04, 1.13], ["Al", 3.95, -1.98, -0.26]], "-1": [["As", 0.02, 1.96, -0.16], ["Ga", 0.01, -1.25, -1.55], ["Al", -1.72, 0.31, 0.99], ["Al", 1.77, 0.36, 0.92], ["As", -0.02, -3.42, -0.41], ["As", 2.05, -1.47, 2.47], ["As", -2.0, -1.55, 2.52], ["Ga", 0.13, 3.05, -2.2], ["As", -3.87, 0.54, -0.33], ["As", -1.97, 2.45, 2.38], ["As", -1.91, -1.41, -3.17], ["As", 1.98, -1.38, -3.15], ["As", 3.92, 0.55, -0.38], ["As", 2.03, 2.52, 2.31], ["Al", 1.99, -3.42, 0.98], ["Ga", 0.04, -1.48, 3.89]], "-2": [["Ga", -0.01, -1.17, -1.58], ["Al", -1.7, 0.44, 0.89], ["Al", 1.71, 0.54, 0.84], ["As", 0.03, 2.06, -0.15], ["As", -0.02, -3.32, -0.4], ["As", 2.06, -1.31, 2.43], ["As", -2.01, -1.41, 2.49], ["Ga", 0.08, 3.11, -2.18], ["As", -3.88, 0.63, -0.36], ["As", 1.99, -1.28, -3.17], ["As", -1.92, -1.33, -3.2], ["Al", 1.99, -3.29, 0.99], ["As", 3.91, 0.66, -0.38], ["As", -1.96, 2.54, 2.38], ["Al", -2.0, -3.39, 1.04], ["As", 2.07, 2.62, 2.36]]}}}, "notes": {"on all the methods": ["Charges from +4 to −2 were calculated, in a supercell of 48 atoms whose images lie 10.6 Å apart. There, at one mean-value k-point, away from Γ, VASP relaxed 126 defect structures with PBEsol, and then, with r²SCAN, the best at each charge that the defect held. A relaxation stops, often at its first step in the second functional, once it is predicted to gain under 4 meV more in the first or 8 meV in the second (16 after its first step), and that gain is counted. One that runs out of steps may have up to 50 meV left. The size correction (after Kumagai and Oba) uses a static permittivity of 11.8. Of the structures in PBEsol, 60 began from random places, at charges of +2, +1, 0, −1 and −2. Where PBEsol left other forms near the best there, the lowest few were relaxed in r²SCAN too. Last, nine in PBEsol began from the best structure of a nearby charge. That stage found no clearly lower state that is counted. Since the first supercell's size can decide between close structures, one more of them, at a charge of −1, was relaxed in r²SCAN in a larger one too. No clearly lower state came of that.", "Only its likeliest places and some random ones were calculated, so a lower one may have been missed.", "A guest that takes a host atom's site, and leaves that atom between the others, can count as this defect too, but the search often misses such forms. The values aren't compared with those of the two as separate defects, which may cost less.", "Only the nearest neighbours are listed, so longer bonds may be left out.", "Every value leaves out spin–orbit coupling, which in r²SCAN narrows the host's gap by 0.10 eV (7%).", "The host was relaxed with its symmetry kept. On a coarser k-mesh that both codes took, VASP's gap with the supercell's PAW files differs from our DFT code's in HSE06 by −0.003 eV (−0.2%), and in DD-RSH-CAM by −0.003 eV (−0.2%).", "DD-RSH-CAM's share of exact exchange comes from the electronic permittivity in r²SCAN, and wasn't made self-consistent. Fitted to the screening in the random-phase approximation on r²SCAN's bands, its inverse range is 1.20 Å⁻¹.", "The search can still miss a lower structure. In 91 settled defects of a random sample, twelve further random starting structures at each charge that they held lowered the least energy at some Fermi level by over 0.1 eV in 11, in r²SCAN's first supercell. The median of those falls was 0.4 eV (17% of the gap), and the largest 1.9 eV. Counting unstable charges too, 27 of 424 states fell by over 0.1 eV. This record's values include no such further random structures.", "To scale any error here, 0.1 eV is 5.4% of this crystal's gap in HSE06. The tests and other runs of ours that the methods' notes cite mostly used earlier builds of the programs."], "on r²SCAN": ["Aligned by the mean electrostatic potential, HSE06's valence-band top lies 0.20 eV below r²SCAN's, and its conduction-band bottom 0.19 eV above r²SCAN's, whose gap is 1.45 eV with the supercell's settings. Unless it is said below, a deep level stays put while those edges move, so its depth changes by that edge's shift.", "With r²SCAN, VASP also relaxed the states that are stable or nearly so in a larger supercell, of 96 atoms whose images lie 13.9 Å apart, and corrected them likewise. That changed their energies by +0.01 eV at +2, +0.05 eV at +1, +0.08 eV at 0, +0.07 eV at −1 and +0.02 eV at −2. In that cell they and the perfect crystal were last relaxed with four k-points in place of one, which by itself changed their energies by up to 0.12 eV. The results include those changes, while the structures and the relaxation that follows a capture are the first cell's. Any other charge takes the change of the nearest one that was repeated. Counting from the valence-band top, the first cell alone gave (+1/0) at 0.40 eV; (0/−1) at 1.36 eV; (−1/−2) at 1.48 eV.", "At a charge of +1, with one unpaired electron and 61% of the atoms' spin on one C, it has 1 As at 1.80 Å and 2 Al at 1.97 Å, and one As atom has moved 0.8 Å away from it. At a charge of 0, with two unpaired electrons and 72% of the atoms' spin on one C and one As, it has 1 As at 1.85 Å and 2 Al at 1.94 Å, and one As atom has moved 0.8 Å away from it. At a charge of −1, with one unpaired electron and 51% of the atoms' spin on one As, it has 1 As at 1.96 Å, 1 Ga at 1.99 Å and 2 Al at 2.02 Å, and one As atom has moved 1.4 Å away from it. At a charge of −2, it has 1 Ga at 1.96 Å, 2 Al at 1.98 Å and 1 As at 2.07 Å, and one As atom has moved 1.4 Å away from it.", "At a charge of +2 it or the atoms near it can rearrange, but the best such structure that was found misses being stable by 0.23 eV where it comes nearest: it has 1 As at 1.77 Å and 2 Al at 1.98 to 2.03 Å, and one As atom has moved 1.0 Å away from it.", "At a charge of −1 the defect can capture a hole from the valence-band top, which frees 1.35 eV. The atoms then rearrange, by 17.5 amu^½ Å in mass-weighted distance, and give 0.86 eV to phonons, so the emission peaks at 0.49 eV. Of that relaxation, 0.03 eV is the correction for the cell's size, mostly for the ions' polarisation beyond it. The motion and its forces are only those within the cell. An atom moves by 1.5 Å or more, even to the nearest copy of the final structure. Any error in HSE06's gap passes into these energies. So this capture's relaxation probably includes a step from one well to another, which one pair of parabolas doesn't describe, and no phonon energy, Huang–Rhys factor, barrier or width is given. By these energies so much of what the capture frees goes to phonons that it would hardly give light, so its peak is only for information. In our tests of an earlier version of this method in GaN, emission peaks were 0.15 to 0.9 eV too low, or 4 to 26% of its gap.", "With the Fermi level at the valence-band top, the formation energy is 6.18 eV at a charge of +4 and 5.21 eV at +3. By these runs those charges are never stable, and in a larger cell the defect may not keep them.", "The charge −1 is stable by only 0.04 eV, which is within this method's error, so it may not be stable at all.", "The chemical potentials rest on energies at 0 K in r²SCAN, by our DFT code, of the elements, the host and any competing phases, each relaxed within its symmetry and searched for lower magnetic states in small cells. Those phases were picked from lists of known and predicted crystals by earlier calculations and learned potentials' estimates, so one may have been missed. Unmeasured cells that seem to be only the host with a little of the guest weren't counted."], "on HSE06": ["Our DFT code then relaxed the perfect cell and seven of the defect's structures in HSE06, on the same lattice. The perfect cell's atoms hardly moved. The valence-band top and the gap of 1.85 eV are HSE06's by our DFT code for the crystal's own cell, whose atoms were relaxed likewise, but on a k-mesh and with its symmetry kept. That hardly changed the gap.", "At each structure's end our DFT code searched for a lower electronic state, with the net spin free. The atoms were held in that search, so it can miss a state that is lower only once they have moved. For the states that count it found none more than 0.03 eV lower.", "With r²SCAN, VASP also relaxed the states that are stable or nearly so in a larger supercell, of 96 atoms whose images lie 13.9 Å apart, and corrected them likewise. That changed their energies by +0.01 eV at +2, +0.05 eV at +1, +0.08 eV at 0, +0.07 eV at −1 and +0.02 eV at −2. In that cell they and the perfect crystal were last relaxed with four k-points in place of one, which by itself changed their energies by up to 0.12 eV. HSE06 wasn't run in that cell, and its energies at those charges are given the same changes. Any other charge takes the change of the nearest one that was repeated.", "As the Fermi level rises through the gap, the defect's charge goes from +1 to 0, then −1, then −2. (+1/0) lies 0.43 eV above the valence-band top and 1.41 eV below the conduction-band bottom. (0/−1) lies 1.22 eV above the valence-band top and 0.62 eV below the conduction-band bottom. (−1/−2) lies 1.45 eV above the valence-band top and 0.39 eV below the conduction-band bottom.", "Counting from the valence-band top, the study from r²SCAN's energies, in the same gap, has (+1/0) at 0.43 eV; (0/−1) at 1.35 eV; (−1/−2) at 1.43 eV.", "At a charge of +1, with one unpaired electron and 50% of the atoms' spin on one C, it has 1 As at 1.79 Å and 2 Al at 1.98 Å, and one As atom has moved 0.8 Å away from it. At a charge of 0, with two unpaired electrons and 63% of the atoms' spin on one C and one As, it has 1 As at 1.85 Å and 2 Al at 1.94 Å, and one As atom has moved 0.8 Å away from it. At a charge of −1, with one unpaired electron and 43% of the atoms' spin on one As, it has 1 As at 1.95 Å, 1 Ga at 1.99 Å and 2 Al at 2.02 Å, and one As atom has moved 1.4 Å away from it. At a charge of −2, it has 1 Ga at 1.95 Å, 2 Al at 1.98 Å and 1 As at 2.06 Å, and one As atom has moved 1.4 Å away from it.", "At a charge of +2 it can rearrange, but the best such structure that was found misses being stable by 0.17 eV where it comes nearest: it has 1 As at 1.76 Å and 2 Al at 1.99 to 2.03 Å, and one As atom has moved 1.0 Å away from it.", "The defect's own relaxation in HSE06 gained 0.48 eV at +4, 0.06 eV at +3, 0.02 eV at +2, 0.01 eV at +1, 0.00 eV at 0, 0.01 eV at −1 and 0.01 eV at −2.", "At a charge of −1 the defect can capture a hole from the valence-band top, which frees 1.22 eV. The atoms then rearrange, by 17.5 amu^½ Å in mass-weighted distance, and give 0.78 eV to phonons, so the emission peaks at 0.45 eV. Of that relaxation, 0.03 eV is the correction for the cell's size, mostly for the ions' polarisation beyond it. The motion and its forces are only those within the cell. An atom moves by 1.5 Å or more, even to the nearest copy of the final structure. Any error in HSE06's gap passes into these energies. So this capture's relaxation probably includes a step from one well to another, which one pair of parabolas doesn't describe, and no phonon energy, Huang–Rhys factor, barrier or width is given. By these energies so much of what the capture frees goes to phonons that it would hardly give light, so its peak is only for information. This hybrid's light, as it's calculated here, wasn't checked against measurement.", "The charge −1 is stable by only 0.11 eV, which is within this method's error, so it may not be stable at all.", "The search can miss holes that are trapped on separate anions, and the hybrid was given a further start for them only where its notes say so, on one choice of atoms. So a state with several holes may lie lower than any here, by some tenths of an eV or more, which would move or add levels on the valence band's side."], "on DD-RSH-CAM": ["Our DFT code then relaxed the perfect cell and seven of the defect's structures in DD-RSH-CAM, on the same lattice. The perfect cell's atoms moved by up to 0.01 Å, which gained 0.01 eV, and the defect's structures were given the same moves beforehand. The valence-band top and the gap of 2.01 eV are DD-RSH-CAM's by our DFT code for the crystal's own cell, whose atoms were relaxed likewise, but on a k-mesh and with its symmetry kept. That narrowed the gap by 0.01 eV. DD-RSH-CAM's share of exact exchange falls from 100% at short range to 10% at long range, which is the inverse of the crystal's electronic permittivity, and is half way between at 0.4 Å.", "At each structure's end our DFT code searched for a lower electronic state, with the net spin free. The atoms were held in that search, so it can miss a state that is lower only once they have moved. For the states that count it found none more than 0.03 eV lower.", "With r²SCAN, VASP also relaxed the states that are stable or nearly so in a larger supercell, of 96 atoms whose images lie 13.9 Å apart, and corrected them likewise. That changed their energies by +0.01 eV at +2, +0.05 eV at +1, +0.08 eV at 0, +0.07 eV at −1 and +0.02 eV at −2. In that cell they and the perfect crystal were last relaxed with four k-points in place of one, which by itself changed their energies by up to 0.12 eV. DD-RSH-CAM wasn't run in that cell, and its energies at those charges are given the same changes. Any other charge takes the change of the nearest one that was repeated.", "As the Fermi level rises through the gap, the defect's charge goes from +1 to 0, then −1, then −2. (+1/0) lies 0.48 eV above the valence-band top and 1.53 eV below the conduction-band bottom. (0/−1) lies 1.30 eV above the valence-band top and 0.72 eV below the conduction-band bottom. (−1/−2) lies 1.51 eV above the valence-band top and 0.50 eV below the conduction-band bottom.", "Counting from the valence-band top, the study from r²SCAN's energies, in HSE06's gap of 1.8 eV, has (+1/0) at 0.43 eV; (0/−1) at 1.35 eV; (−1/−2) at 1.43 eV. That puts (+1/0) 1.41 eV, (0/−1) 0.49 eV and (−1/−2) 0.42 eV below HSE06's conduction-band bottom.", "At a charge of +1, with one unpaired electron and 52% of the atoms' spin on one C, it has 1 As at 1.79 Å and 2 Al at 1.97 Å, and one As atom has moved 0.8 Å away from it. At a charge of 0, with two unpaired electrons and 63% of the atoms' spin on one C and one As, it has 1 As at 1.85 Å and 2 Al at 1.93 Å, and one As atom has moved 0.8 Å away from it. At a charge of −1, with one unpaired electron and 43% of the atoms' spin on one As, it has 1 As at 1.95 Å, 1 Ga at 1.99 Å and 2 Al at 2.01 Å, and one As atom has moved 1.4 Å away from it. At a charge of −2, it has 1 Ga at 1.95 Å, 2 Al at 1.97 Å and 1 As at 2.05 Å, and one As atom has moved 1.4 Å away from it.", "At a charge of +2 it can rearrange, but the best such structure that was found misses being stable by 0.12 eV where it comes nearest: it has 1 As at 1.76 Å and 2 Al at 1.98 to 2.03 Å, and one As atom has moved 1.0 Å away from it.", "The defect's own relaxation in DD-RSH-CAM gained 0.02 eV at +4, 0.04 eV at +3, 0.02 eV at +2, 0.01 eV at +1, 0.01 eV at 0, 0.02 eV at −1 and 0.02 eV at −2.", "At a charge of −1 the defect can capture a hole from the valence-band top, which frees 1.30 eV. The atoms then rearrange, by 17.6 amu^½ Å in mass-weighted distance, and give 0.75 eV to phonons, so the emission peaks at 0.54 eV. Of that relaxation, 0.03 eV is the correction for the cell's size, mostly for the ions' polarisation beyond it. The motion and its forces are only those within the cell. An atom moves by 1.5 Å or more, even to the nearest copy of the final structure. Any error in DD-RSH-CAM's gap passes into these energies. So this capture's relaxation probably includes a step from one well to another, which one pair of parabolas doesn't describe, and no phonon energy, Huang–Rhys factor, barrier or width is given. This hybrid's light, as it's calculated here, wasn't checked against measurement.", "The charge −1 is stable by only 0.10 eV, which is within this method's error, so it may not be stable at all.", "The search can miss holes that are trapped on separate anions, and the hybrid was given a further start for them only where its notes say so, on one choice of atoms. So a state with several holes may lie lower than any here, by some tenths of an eV or more, which would move or add levels on the valence band's side."]}, "run_times": ["HSE06 single point, with a search for lower states, in our DFT code, 2 runs (48 to 49 atoms): 248 to 449 s each on 8 vCPUs (AMD EPYC, Intel Xeon).", "HSE06 relaxation, with a search for lower states, in our DFT code, 10 runs (48 to 49 atoms): 94 to 2,067 s each on 8 vCPUs (AMD EPYC, Intel Xeon).", "HSE06 band edges of the host in our DFT code, 2 runs (4 atoms): 8 to 16 s each on 16 vCPUs (Intel Xeon).", "HSE06 relaxation of the host's own cell in our DFT code (4 atoms): 9 s on 8 vCPUs (AMD EPYC).", "DD-RSH-CAM single point, with a search for lower states, in our DFT code, 2 runs (48 to 49 atoms): 298 to 365 s each on 8 vCPUs (AMD EPYC, Intel Xeon).", "DD-RSH-CAM relaxation, with a search for lower states, in our DFT code, 9 runs (48 to 49 atoms): 262 to 4,398 s each on 8 vCPUs (AMD EPYC, Intel Xeon).", "DD-RSH-CAM band edges of the host in our DFT code, 2 runs (4 atoms): 8 to 19 s each on 16 vCPUs (AMD EPYC, Intel Xeon).", "DD-RSH-CAM relaxation of the host's own cell in our DFT code (4 atoms): 11 s on 8 vCPUs (AMD EPYC).", "HSE06 single point of a reference in our DFT code (4 atoms): 16 s on 8 vCPUs (AMD EPYC).", "r²SCAN single point, with a search for lower states, in our DFT code, 5 runs (48 to 49 atoms): 41 to 76 s each on 8 vCPUs (AMD EPYC, Intel Xeon).", "r²SCAN single point of a reference in our DFT code (4 atoms): 4 s on 8 vCPUs (AMD EPYC).", "G₀W₀ of the host in our DFT code (4 atoms): 7 s on 16 vCPUs (AMD EPYC).", "G₀W₀ of a doped supercell in our DFT code (49 atoms): 41 s on 16 vCPUs (AMD EPYC)."]}